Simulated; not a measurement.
{"formula": "Rb3U4O12", "space_group": "R-3m", "property": "band gap", "method": {"name": "HSE06, without phonons or spin–orbit coupling", "program": "dft", "known_error": "We have no test on such magnets, and in our tests on four magnetic dioxides of actinides HSE06 missed the measured gap by 0.3 eV on average."}, "notes": ["Whether the gap is direct is judged in the zone of the magnetic cell, which is twice as large as the crystal's primitive cell and folds its bands.", "Spin–orbit coupling, which is left out, splits a partly filled f shell, and may change this gap markedly.", "The remaining notes are on the crystal's structure and ground state.", "The ground state's moments on uranium are the spins alone, without the orbital moments that spin–orbit coupling brings. The real moments on uranium, and their order, may be quite different, or they may vanish.", "r²SCAN+U can choose the wrong magnetic order, or give one to a crystal that really has none.", "With a U, an order of the f orbitals can distort a crystal far more than it really does."], "caution": "The crystal's structure or ground state is in some doubt; see the notes after the results.", "structure": {"cell": {"a": 12.139, "c": 7.452}, "sites": [["Rb", "9d", 0.5, 0, 0.5], ["U", "3a", 0, 0, 0], ["U", "9e", 0.5, 0, 0], ["O", "18g", 0.2543, 0, 0.5], ["O", "18h", 0.0824, 0.9176, 0.1572]], "relaxed_in": "r²SCAN+U (U = 1 eV on uranium)", "starting_structure": "a calculated one from the Alexandria database"}, "values": {"band_gap_eV": 2.97, "gap_type": "direct", "least_direct_gap_eV": 2.97, "band_gap_with_spin_orbit_eV": null, "sizes_of_the_largest_moments_within_atomic_spheres_μB": {"U": 0.91}}, "ground_state": {"method": "r²SCAN+U", "program": "dft", "energy_above_hull_meV_per_atom": 24, "band_gap_eV": 1.52, "band_gap_with_spin_orbit_eV": 1.24, "magnetic_order": "antiferromagnetic"}, "notes_on_the_results": {"notes": ["HSE06 with spin–orbit coupling isn't set up here for magnets. The change that the coupling makes in r²SCAN+U would leave a gap of 2.69 eV, but what it does to this partly filled shell there needn't hold in HSE06.", "The remaining notes are on the crystal's structure and ground state.", "The crystal's relaxation began in space group Im-3m with 19 atoms in the primitive cell, and didn't keep that symmetry.", "The ground state's band edges weren't searched for again with spin–orbit coupling, so its gap with that may be too wide."]}, "run_times": {"this_property": ["HSE06 single point with band energies, 2 runs (38 atoms, 3×3×3 k-mesh, bands at 3 k-points, spin-polarised): 8.9 to 9.6 min each on 32 vCPUs (Intel Xeon).", "PBEsol+U single point, 2 runs (38 atoms, 4 k-points, spin-polarised): 30 to 44 s each on 4 vCPUs (Intel Xeon).", "PBEsol+U search for the lowest filling of the orbitals (38 atoms, 4 k-points, spin-polarised, light settings): 98 s on 4 vCPUs (Intel Xeon).", "Together these used 10 vCPU-hours."]}}